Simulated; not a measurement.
{"title": "Ordered monolayers of R–SO₃H (R = dodecyl) on bare monoclinic WO₃(001)", "method": "Plane-wave PAW DFT in VASP 6.6.1, at 0 K with no vibrations. rev-vdW-DF2 relaxed the structures, and r²SCAN+rVV10, optB88-vdW and BEEF-vdW are single points on those. The three vdW-DFs use VASP's recommended PAW datasets at 500 eV, and r²SCAN+rVV10 harder ones at 600 eV. The single points have real-space projectors, a dipole correction and on a metal a finer mesh of k-points than the relaxations. Smearing is Gaussian, of 0.15 eV on a metal and otherwise 0.03, and energies are extrapolated to none. At each density, rigid molecules with extended chains were packed from random starts, the learned potential PET-MAD-S with D3 relaxed and varied the best of those, and DFT relaxed the lowest few. The free molecule is the lowest of up to four conformers, with its chain extended. A second search on the potential began from the lowest arrangements of the heads and their protons that it had found with ethyl tails.", "known_errors": "This kind of calculation missed our marks against measured monolayers, each of which was compared at its measured density, or else at the one with the lowest energy per molecule. For 33 layers the change of work function was off by 0.5 to 0.6 eV (69 to 87%, by the functional), mostly too negative, which is about as poor as guessing one value. Only 8 of those were measured from a clean face, and there rev-vdW-DF2 was off by 0.4 eV (56%). The tilts of 22 were off by 23° (109%), mostly too large. The thicknesses of 13 were off by 18%, and the densities of 18 by 19%, both mostly too small. The energies are unchecked. A second, harder search of 55 random layers found a packing over 0.1 eV lower for 3 of them, by up to 0.3 eV (16%). It moved their changes of work function, which depend strongly on the packing, by about 0.14 eV (12%) on average, and by up to 1.6 eV. Finer k-points moved 16 layers' energies by at most 0.02 eV (0.3% on average). The layer is a perfect crystal with at most three molecules in its cell, on a flat face. So small a cell can space the heads unevenly, which overstates a layer's crowding. A real layer has disordered chains, domains and pinholes, and may rebuild the face, as thiolates do on Cu, Ag and Au by binding adatoms. The search started from the stated form of the head, with acidic protons free to move, so another form may be lower. No barrier to forming the layer, or to its falling apart, was calculated. The energies leave out the entropy that a gas loses on binding, and any solvent, so they don't by themselves say which density forms. ", "face": {"name": "bare monoclinic WO₃(001)", "made": "The slab was cut from the bulk crystal, with 4 layers of octahedra, of which the lowest 2 are held. Half of the outer W keep their upright O. Its back is bare and relaxed. It keeps the lattice constants of r²SCAN+rVV10, and was relaxed again in each layer's own cell.", "caveat": "The crystal's relaxed lattice is up to 2.5% from the measured one (Acta Cryst. B 25, 1420), and the slab's W planes lie 3 to 4% further apart than in that relaxed crystal."}, "molecule": {"formula": "C₁₂H₂₆O₃S", "smiles": "OS(=O)(=O)CCCCCCCCCCCC", "R": "dodecyl"}, "equation": "R–SO₃H → RSO₃* + H*", "notation": "* marks what is on the face, and a negative energy is downhill from the clean face and the gas. The H* is on one of the face's anions. A tilt is from the face's normal, and the thickness runs from the clean face's highest atom to each molecule's highest, both other than H, and is averaged over the cell's molecules. The change of work function is that of the vacuum level over the face, against that under the slab. It leaves out band bending.", "layers": [{"molecules_per_nm²": 3.69, "area_per_molecule_Å²": 27.1, "molecules_in_the_cell": 2, "k_points": "2×2", "energy_of_the_equation_per_molecule_eV": {"rev-vdW-DF2": -2.22, "r²SCAN+rVV10": -2.38, "optB88-vdW": -2.79, "BEEF-vdW": -1.5}, "energy_per_area_in_rev-vdW-DF2_eV_per_nm²": -8.2, "change_of_work_function_eV": {"rev-vdW-DF2": -0.71, "r²SCAN+rVV10": -0.68, "optB88-vdW": -0.71, "BEEF-vdW": -0.65}, "tilt_of_each_tail_degrees": [48, 48], "thickness_Å": 11.3, "gauche_bonds_within_the_cell's_tails": 0, "each_molecule's_bonds_to_the_face_Å": ["O–W 2.28", "O–W 2.21"], "packings_relaxed_with_the_potential": 479, "DFT's_other_packings_above_it_eV_per_molecule": [0.01, 0.04], "notes_on_the_results": {"doubts": ["Protons moved as it relaxed. In each cell the molecules have given 1 to the face, where by the equation they give 2. The values are of the relaxed structure."]}}, {"molecules_per_nm²": 1.84, "area_per_molecule_Å²": 54.2, "molecules_in_the_cell": 1, "k_points": "2×2", "energy_of_the_equation_per_molecule_eV": {"rev-vdW-DF2": -2.1, "r²SCAN+rVV10": -2.24, "optB88-vdW": -2.6, "BEEF-vdW": -1.57}, "energy_per_area_in_rev-vdW-DF2_eV_per_nm²": -3.9, "change_of_work_function_eV": {"rev-vdW-DF2": -0.61, "r²SCAN+rVV10": -0.61, "optB88-vdW": -0.61, "BEEF-vdW": -0.6}, "tilt_of_each_tail_degrees": [70], "thickness_Å": 6.5, "gauche_bonds_within_the_cell's_tails": 0, "each_molecule's_bonds_to_the_face_Å": ["O–W 2.26"], "packings_relaxed_with_the_potential": 240, "DFT's_other_packings_above_it_eV_per_molecule": [0.0, 0.0], "doubts": ["Some of these results are doubtful; see the notes after them."], "notes_on_the_results": {"doubts": ["Protons moved as it relaxed. In each cell the molecules have given none to the face, where by the equation they give 1. The values are of the relaxed structure."]}}], "between_the_densities": {"molecules_per_nm²_with_the_lowest_energy_per_molecule": {"rev-vdW-DF2": 3.69, "r²SCAN+rVV10": 3.69, "optB88-vdW": 3.69, "BEEF-vdW": 1.84}, "one_density_is_within_0.05_eV_of_the_lowest_in_every_method": false, "energy_of_each_added_molecule_eV": {"from 1.84 to 3.69 per nm²": {"rev-vdW-DF2": -2.3, "r²SCAN+rVV10": -2.5, "optB88-vdW": -3.0, "BEEF-vdW": -1.4}}, "note": "An added molecule's energy is a small difference between two layers, which magnifies their errors several times."}, "structure_of_one_layer": {"molecules_per_nm²": 3.69, "cell_Å": [[5.187, 5.208, 0.0], [-5.229, 5.208, 0.0], [0.0, 0.0, 54.0]], "atoms_Å": ["O -0.80 6.32 1.00 held", "O -1.10 1.44 1.01 held", "O 2.88 4.85 2.70 held", "O -2.56 7.49 2.78 held", "O -4.86 5.13 2.78 held", "W 4.05 6.33 2.66 held", "W -1.08 6.26 2.66 held", "O -2.29 4.81 2.75 held", "O 0.05 7.77 3.19 held", "W -3.74 3.76 3.41 held", "W 1.56 3.66 3.41 held", "O 0.37 5.11 3.17 held", "O 2.63 7.51 3.17 held", "O 0.11 2.53 3.24 held", "O 4.07 5.95 4.96 held", "O -1.42 6.23 4.98 held", "O 1.92 3.69 5.10 held", "O -3.69 4.07 5.10 held", "O 0.40 7.39 6.67 held", "O -2.21 2.54 6.73 held", "O 0.05 4.71 6.72 held", "W -1.01 6.20 6.66 held", "W -1.07 1.10 6.66 held", "O 0.46 2.13 6.73 held", "O 2.63 5.15 7.22 held", "W 1.60 3.62 7.29 held", "W -3.71 3.69 7.29 held", "O -0.02 9.96 7.22 held", "O -2.19 7.70 7.23 held", "O -2.53 5.11 7.28 held", "O -0.68 6.24 8.86 held", "O -0.98 1.37 8.87 held", "O 1.52 8.44 9.00", "O 1.18 3.59 9.01", "O 3.12 4.66 10.54", "O -2.57 7.26 10.58", "O -4.61 5.12 10.59", "W 4.25 6.14 10.59", "W -1.05 6.19 10.59", "O -2.03 4.60 10.62", "O 0.02 7.75 11.11", "W 1.61 8.73 11.13", "W 1.58 3.61 11.15", "O 0.54 5.16 11.13", "O 2.68 7.23 11.15", "O 0.08 2.49 11.19", "O 4.29 5.74 12.74", "O -1.37 6.14 12.74", "O 2.04 3.54 12.84", "O -3.56 3.96 12.88", "O 0.59 7.24 14.33", "O -1.98 2.49 14.35", "O 0.15 4.57 14.44", "W -0.88 6.12 14.45", "W 4.21 6.17 14.47", "O 0.64 1.93 14.59", "O 2.72 5.10 14.94", "W 1.69 3.49 15.06", "W 1.62 8.82 14.91", "O 0.07 9.77 15.09", "O -1.97 7.63 15.04", "O -2.44 5.05 15.04", "O 1.87 8.13 16.61", "O 1.32 3.57 16.74", "O -0.26 2.05 18.92", "S -0.26 1.00 17.92", "O 1.08 0.59 17.45", "O -1.11 1.40 16.70", "C -1.05 -0.44 18.61", "C -2.09 -0.08 19.68", "C -2.70 -1.34 20.31", "C -3.62 -1.03 21.49", "C -4.25 -2.30 22.07", "C -5.23 -2.05 23.21", "C -5.89 -3.33 23.72", "C -6.87 -3.11 24.87", "C -7.53 -4.40 25.36", "C -8.50 -4.19 26.53", "C -9.14 -5.49 27.02", "C -10.09 -5.28 28.19", "H -1.49 -1.00 17.77", "H -0.23 -1.05 19.03", "H -2.88 0.55 19.25", "H -1.59 0.53 20.46", "H -1.88 -2.01 20.65", "H -3.26 -1.89 19.55", "H -3.07 -0.49 22.28", "H -4.42 -0.34 21.16", "H -3.44 -2.98 22.42", "H -4.77 -2.85 21.26", "H -6.02 -1.34 22.88", "H -4.71 -1.54 24.05", "H -5.11 -4.05 24.04", "H -6.42 -3.82 22.88", "H -6.34 -2.62 25.72", "H -7.66 -2.39 24.56", "H -6.75 -5.12 25.66", "H -8.07 -4.87 24.52", "H -7.96 -3.71 27.37", "H -9.29 -3.48 26.23", "H -9.68 -5.96 26.18", "H -8.34 -6.21 27.30", "H -10.90 -4.58 27.93", "H -10.56 -6.23 28.51", "H -9.56 -4.87 29.06", "O -0.36 5.99 16.59", "S -0.83 6.28 17.97", "O -2.09 7.16 17.89", "O 0.15 6.93 18.80", "C -1.39 4.77 18.71", "C -2.10 5.02 20.04", "C -2.76 3.74 20.55", "C -3.72 4.02 21.71", "C -4.41 2.76 22.23", "C -5.40 3.03 23.37", "C -6.07 1.76 23.89", "C -7.04 2.00 25.04", "C -7.70 0.72 25.54", "C -8.67 0.93 26.70", "C -9.30 -0.37 27.20", "C -10.29 -0.16 28.34", "H -2.07 4.32 17.97", "H -0.50 4.13 18.79", "H -2.88 5.80 19.90", "H -1.38 5.42 20.78", "H -1.99 3.02 20.86", "H -3.32 3.26 19.73", "H -3.17 4.51 22.54", "H -4.49 4.76 21.39", "H -3.65 2.04 22.57", "H -4.94 2.27 21.39", "H -6.17 3.75 23.03", "H -4.87 3.53 24.20", "H -5.29 1.04 24.20", "H -6.61 1.27 23.05", "H -6.50 2.49 25.88", "H -7.81 2.72 24.73", "H -6.92 -0.00 25.85", "H -8.24 0.24 24.70", "H -8.14 1.43 27.54", "H -9.47 1.63 26.39", "H -9.81 -0.87 26.35", "H -8.50 -1.06 27.51", "H -11.11 0.51 28.04", "H -10.74 -1.12 28.67", "H -9.79 0.29 29.22", "H 2.61 7.49 16.85", "H 2.25 1.43 17.66"]}, "run_times": ["rev-vdW-DF2 relaxation of a molecule in VASP, with the learned potential PET-MAD-S choosing the steps, 3 runs (42 atoms): 428 to 532 s each on 32 vCPUs (AMD EPYC, Intel Xeon).", "single points of a molecule in VASP, in rev-vdW-DF2, optB88-vdW, BEEF-vdW (42 atoms): 502 s on 32 vCPUs (AMD EPYC).", "single points of a molecule in VASP, in r²SCAN+rVV10 (42 atoms): 347 s on 32 vCPUs (AMD EPYC).", "search over packings with the learned potential PET-MAD-S and D3, 6 runs (88 to 148 atoms): 906 to 1,296 s each on 32 vCPUs (AMD EPYC, Intel Xeon).", "rev-vdW-DF2 relaxation in VASP, with the learned potential PET-MAD-S choosing the steps, 9 runs (64 to 148 atoms): 1,014 to 5,139 s each on 32 vCPUs (AMD EPYC, Intel Xeon).", "single points in VASP, in rev-vdW-DF2, optB88-vdW, BEEF-vdW, 3 runs (64 to 148 atoms): 714 to 1,207 s each on 32 vCPUs (AMD EPYC).", "single points in VASP, in r²SCAN+rVV10, 3 runs (64 to 148 atoms): 1,304 to 2,200 s each on 32 vCPUs (AMD EPYC, Intel Xeon).", "single points in VASP, in rev-vdW-DF2, with spin, 2 runs (106 to 148 atoms): 312 to 1,087 s each on 32 vCPUs (AMD EPYC, Intel Xeon).", "search over packings with the learned potential PET-MAD-S and D3, 6 runs (76 to 106 atoms): 500 to 880 s each on 16 vCPUs (AMD EPYC)."]}